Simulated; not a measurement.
{"formula": "Hf4Rh3Zn", "space_group": "I4/mmm", "property": "optical response and colour of a metal", "method": {"name": "r²SCAN", "program": "dft", "known_error": "In our tests on 21 metals, its reflectance near 633 nm missed the measured one by 4 percentage points in the median, but by 19 to 28 in copper, TiN and AuAl₂, and in an earlier test by 38 in VN."}, "notes": ["The spectrum is that of independent particles, without local fields or spin–orbit coupling. The free electrons' damping isn't calculated, but taken as 0.1 eV. The transitions between bands are smeared by 0.1 eV, and their lifetimes, which would smooth peaks and dips, are left out.", "A reflectance is a flat surface's at normal incidence, and the colour is that of its mirror reflection in daylight. They and ε are means over polarisations. The film is free-standing and has that mean ε, and the sunlight is AM1.5G. The sphere is far smaller than the wavelength, and a value for a range is a mean over photon energy. The dip is the lowest clear local minimum from 390 to 750 nm, and its place is only rough.", "The lowest plasmon is taken as the first energy at which ε₁ rises through zero with an ε₂ under 2, or under 5 if that zero is sharp. The strongest peak of energy loss can lie far higher. Over 8 eV ε₁ often grazes zero, so the plasmon can be many eV wide, and another zero could have counted. Its energy hasn't been tested against measurement."], "values": {"unscreened_plasma_energy_of_free_electrons_eV": 3.98, "least_unscreened_plasma_energy_over_polarisations_eV": 3.76, "polarisation_of_plasmon_and_onset": "along c", "lowest_plasmon_eV": 14.82, "interband_onset_eV": null, "reflectance_percent": {"450 nm": 38, "550 nm": 44, "633 nm": 52, "650 nm": 53}, "permittivity_at_633_nm": {"ε1": -2.9, "ε2": 13}, "dip_in_reflectance": {"wavelength_nm": 420, "reflectance_percent": 35}, "interband_ε2": {"0.5 eV": 75, "0.75 eV": 51, "1 eV": 46, "1.25 eV": 31, "1.5 eV": 21, "2 eV": 12, "3 eV": 9.3, "5 eV": 14}, "plasmonic_quality_−ε1/ε2_at_633_nm": 0.23, "colour_CIELAB": {"L*": 73, "a*": 4, "b*": 8, "C*": 9}, "sunlight_absorbed_by_an_opaque_piece_percent": 42, "daylight_through_a_10_nm_film_percent": 37, "width_of_hyperbolic_range_eV": 0.0, "absorption_of_a_small_sphere_in_water_um2_per_um3": {"400 to 700 nm": 19, "700 to 1350 nm": 5.4}, "mean_interband_ε2_from_800_to_2500_nm": 42}, "structure": {"cell": {"a": 4.641, "c": 13.076}, "sites": [["Hf", "8g", 0, 0.5, 0.1258], ["Rh", "2a", 0, 0, 0], ["Rh", "4e", 0, 0, 0.27], ["Zn", "2b", 0, 0, 0.5]], "relaxed_in": "r²SCAN", "starting_structure": "a calculated one from the Alexandria database"}, "ground_state": {"method": "r²SCAN", "program": "dft", "energy_above_hull_meV_per_atom": 69, "magnetic_order": "none"}, "notes_on_the_results": {"notes": ["The free electrons' plasma energy is 3.98 eV (3.8 across c and 4.4 along c). The plasmon is given for light polarised along c, where the crystal conducts best. That polarisation's ε₁ first rises through zero at 2.37 eV, but with an ε₂ of 9.0 that is too damped to count as a plasmon. The lowest zero that is sharp, or has little loss, is the plasmon at 14.82 eV.", "Up to 8 eV, the mean ε₂ of the transitions between bands has a local peak of 14 at 5.0 eV. For light polarised along c, the ε₂ of the transitions between bands is already over 1 at 0.3 eV, the lowest energy that is looked at, so no onset is given. A clear window, in which it stays under 1 just above the plasmon, is looked for only where the plasmon lies under 5 eV.", "At 633 nm, depending on the polarisation, it reflects 51% across c and 53% along c, a contrast of 2 points.", "Between 0.5 and 5 eV, a small sphere of it in water absorbs with its most prominent peak at 2.76 eV, where its cross-section for each volume is 22 μm² per μm³ and ε is 1.4 + 11i for the polarisation that absorbs most. By 5 eV that cross-section has risen further, to 35. The sphere's plasmon needs ε₁ near −3.5 and a small ε₂.", "From 4.84 eV to 5.06 eV, ε₁ is negative for one polarisation and positive for another, and that is the widest of several such stretches. But to count as hyperbolic it has to be larger in size than ε₂ in both, and no such range is 0.05 eV wide. Within that stretch it comes nearest at 4.92 eV, where ε is 1.9 + 15i across c and −0.72 + 13i along c."]}, "run_times": {"this_property": ["r²SCAN single point with independent-particle optics (8 atoms, 512 k-points, 163 bands, k·p interpolation between the k-points): 2.9 min on 4 vCPUs (Intel Xeon)."]}}